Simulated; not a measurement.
{"formula": "Mg2SiO4", "space_group": "Pnma", "property": "a calculation that gave no result", "of": {"calculation": "a search for hops in a learned potential", "settings": {"ion": "Mg", "by": "interstitial"}}, "method": {"name": "a search for hops in a learned potential, for the crystal as relaxed in r²SCAN", "program": "UPET 0.3.1, and our DFT code"}, "notes": ["The remaining notes are on the crystal's structure and ground state.", "The gap in r²SCAN is typically 20 to 30% too narrow, by our tests."], "caution": "Some of these results are doubtful; see the notes after them.", "structure": {"cell": {"a": 10.184, "b": 5.974, "c": 4.752}, "sites": [["Mg", "4a", 0, 0, 0], ["Mg", "4c", 0.2232, 0.25, 0.4913], ["Si", "4c", 0.4062, 0.25, 0.9259], ["O", "4c", 0.0535, 0.25, 0.7221], ["O", "4c", 0.4085, 0.25, 0.2659], ["O", "8d", 0.163, 0.5326, 0.2764]], "relaxed_in": "r²SCAN", "starting_structure": "a measured one from the Crystallography Open Database"}, "ground_state": {"method": "r²SCAN", "program": "our DFT code", "energy_above_hull_meV_per_atom": 0, "magnetic_order": "none"}, "notes_on_the_results": {"notes": ["No barrier is given for interstitial Mg, since the search in the learned potential failed to reach the saddle of a hop that may decide the barrier, and a second search, in PET-OMat, gave no sound path either. So DFT had no sound path to calculate. The search ran in the learned potential PET-MAD, in a supercell of 56 atoms that repeats every 7.6 Å, with the crystal's lattice held. The interstitial and its saddles were then relaxed again in a cell of 224 atoms (13.9 Å), whose energies are given. The potential has no notion of charge. The interstitial can rest in several forms. Form A is a pair of Mg atoms 2.92 Å apart that share one Mg1 site. Form B, which is 0.07 eV higher, is at (0.19, 0.25, 0.02), with 5 O at 1.97 to 2.20 Å and 1 Si at 2.39 Å. Energies are counted from the interstitial's lowest form. The interstitial's lowest hops are one from form A to form B, in which 2 atoms move together, by 1.46 and 1.43 Å, with its saddle at 0.48 eV; one from form A to form B, in which 3 atoms move together, by 2.52, 2.24 and 1.46 Å, at 1.37 eV; one from form A to form B, in which 2 atoms move together, by 3.11 and 1.46 Å, at 1.38 eV; one from form B to form B, in which 2 atoms move together, by 2.55 and 2.24 Å, at 1.51 eV; one from form A to form B, in which 3 atoms move together, by 3.11, 2.32 and 1.46 Å, at 1.54 eV in the smaller cell. A saddle that is given only for the smaller cell couldn't be followed into the larger. Of 23 candidate hops, 13 were followed to a saddle, and 6 of those proved to be several hops in a row. As the potential relaxes them, without DFT, the hops that it followed to a saddle cross the crystal along b at 0.48 eV, which is at best an upper limit. That figure doesn't count as a value. Halfway along, and roughly relaxed by the potential in the smaller cell, one hop whose saddle wasn't reached lies at 0.73 eV. The search broke down there, so that is no result. Its band had its highest image at 6.59 eV when given up, which is no result either. The search was then repeated with PET-OMat as the potential. As the potential relaxes them, without DFT, the hops that it followed to a saddle cross the crystal along b at 0.40 eV, which fails a check and may be far off. That figure doesn't count as a value. Halfway along, and roughly relaxed by the potential in the smaller cell, one hop whose saddle wasn't reached lies at 0.14 eV (though its saddle is probably over 0.30). The search broke down there, so that is no result. Its band had its highest image at 10.20 eV when given up, which is no result either. Every barrier, place, length and energy here, but the perfect crystal's, comes from structures that the learned potential relaxed and DFT didn't. Fixed settings of the search for hops, unless a run says otherwise: BFGS relaxes the defect's forms to 0.015 eV/Å or for 150 steps, whichever comes first. A band starts with 5 to 9 images between its ends, and has springs of 1 eV/Å² and the improved tangent. FIRE moves it to 0.3 eV/Å or for 25 steps, and then, with its top image climbing and looser limits for the others, to 0.04 eV/Å or for 80 steps. A band that passes a resting place is split there. A top image that hasn't settled is then moved on its own, by BFGS. A hop is given up if its ends relax to other places, if over 0.12 eV/Å is left on its top image, or if an atom jumps over 2.2 Å between images. In a larger cell BFGS relaxes each form and saddle to 0.01 eV/Å or for 110 steps, with a saddle kept from moving along its band. Any band still running 120 minutes into the search is stopped, and so is any relaxation at 180 minutes. Within one search, any second potential only recalculates the energies, with no atom moved, and its figures aren't given here.", "In hindsight, the atoms don't move in step in the hop whose moves are 3.11, 2.32 and 1.46 Å, though they're said to move together. At the top of its path, at least one of them has under a third of the fastest one's pace, for the length of its move.", "The remaining notes are on the crystal's structure and ground state.", "Only estimates put some other structures of this formula higher, so one may still be lower. They rest partly on a stored DFT result in ABINIT's r²SCAN, shifted by a fit to the scale of our DFT code's r²SCAN, and partly on structures that a learned potential relaxed, and DFT didn't."]}, "run_times": {"this_calculation": ["The learned potential PET-MAD, relaxations and nudged elastic bands for an interstitial's hops (57 atoms, at least 13 paths, minima and saddles relaxed again with 225 atoms): 41 min on 16 vCPUs (Intel Xeon).", "The learned potential PET-OMat, relaxations and nudged elastic bands for an interstitial's hops (57 atoms, at least 16 paths, minima and saddles relaxed again with 225 atoms): 89 min on 16 vCPUs (Intel Xeon).", "Together these used 35 vCPU-hours."]}}